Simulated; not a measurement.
{"formula": "La2NiPd3Ga2", "space_group": "P3m1", "property": "relaxed structure and formation energy", "method": {"name": "r²SCAN", "program": "dft", "known_error": "On alloys and other crystals with few anions or none in our tests, it missed measured formation enthalpies by 0.05 eV per atom and volumes by 1.5% on average. Its competing phases and elements may have used any of our builds. Put on one zero, their energies agreed within 0.13 meV per atom in nine of ten, but about one magnetic run in fifty ended in another state."}, "notes": ["A learned potential took the relaxation's first steps, and DFT finished it. No distortion of lower symmetry was looked for, except any that an order of spins or orbitals brings, so the crystal may be unstable against one.", "The hull is built from a list of measured and predicted phases of these elements, in the same method. Most of those were relaxed by a learned potential and then loosely by DFT, which in a few left the potential's cell as it was.", "In our tests the cohesive energies of 22 transition metals missed by 0.4 eV per atom on average, and a compound carries its elements' errors in proportion.", "The states at the Fermi level are averaged over about 0.1 eV.", "A label such as La1 counts that element's sites, in the structure's order.", "Our list of phases has no other structure of this formula, so none was compared."], "values": {"formation_energy_eV_per_atom": -0.759, "energy_above_hull_meV_per_atom": 46, "cohesive_energy_eV_per_atom": 4.57, "band_gap_eV": 0.0, "states_at_fermi_level_per_eV_per_atom": 0.54, "unenhanced_sommerfeld_coefficient_mJ_per_K2_per_mol_of_atoms": 1.26, "density_g_per_cm3": 8.22, "volume_Å3_per_atom": 20.07, "magnetic_order": "none", "dimensions_of_bonding": 3, "is_polar": true, "nearest_neighbours_Å": {"Ni–Ga": 2.55, "Pd–Ga": 2.6, "La–Ni": 2.86, "La–Pd": 2.95}, "neighbours": {"La1": "1 Ni at 2.86 Å, 7 Pd (3 at 3.10 and 4 at 3.11 Å) and 6 Ga at 3.54 Å", "La2": "5 Pd (1 at 2.95, 3 at 3.13 and 1 at 3.14 Å), 3 Ni at 3.15 Å and 6 Ga (3 at 3.39 and 3 at 3.54 Å)", "Ni": "3 Ga at 2.55 Å, 3 Pd at 2.74 Å and 4 La (1 at 2.86 and 3 at 3.15 Å)", "Pd1 and Pd3": "3 Ga at 2.60 to 2.61 Å, 3 Pd at 2.83 Å and 4 La at 3.11 to 3.14 Å", "Pd2": "3 Ga at 2.61 Å, 3 Ni at 2.74 Å and 4 La (1 at 2.95 and 3 at 3.10 Å)", "Ga1": "3 Ni at 2.55 Å, 3 Pd at 2.61 Å and 6 La (3 at 3.39 and 3 at 3.54 Å) [distorted icosahedron]", "Ga2": "6 Pd (3 at 2.60 and 3 at 2.61 Å) and 6 La at 3.54 Å [distorted icosahedron]"}, "lowest_mixture_of_other_formulas": [{"formula": "LaPd2Ga", "space_group": "Pnma", "share_of_atoms": 0.625, "formation_energy_eV_per_atom": -0.898, "structure_is_from": "the Materials Project"}, {"formula": "LaNi4Ga", "space_group": "Cmmm", "share_of_atoms": 0.188, "formation_energy_eV_per_atom": -0.408, "structure_is_by_analogy": true}, {"formula": "LaPdGa", "space_group": "Pnma", "share_of_atoms": 0.188, "formation_energy_eV_per_atom": -0.89, "structure_is_by_analogy": true}], "energy_above_that_mixture_meV_per_atom": 46}, "structure": {"cell": {"a": 4.367, "c": 9.72}, "sites": [["La", "1a", 0, 0, 0], ["La", "1b", "1/3", "2/3", 0.489], ["Ni", "1a", 0, 0, 0.2942], ["Pd", "1a", 0, 0, 0.6798], ["Pd", "1b", "1/3", "2/3", 0.185], ["Pd", "1b", "1/3", "2/3", 0.8125], ["Ga", "1c", "2/3", "1/3", 0.2562], ["Ga", "1c", "2/3", "1/3", 0.7449]], "relaxed_in": "r²SCAN", "before_relaxation": {"source": "a calculated one from the Open Quantum Materials Database", "space_group": "P3m1", "cell": {"a": 4.41, "c": 9.653}, "sites": [["La", "1a", 0, 0, 0], ["La", "1b", "1/3", "2/3", 0.4898], ["Ni", "1a", 0, 0, 0.2996], ["Pd", "1a", 0, 0, 0.6751], ["Pd", "1b", "1/3", "2/3", 0.1817], ["Pd", "1b", "1/3", "2/3", 0.8168], ["Ga", "1c", "2/3", "1/3", 0.2551], ["Ga", "1c", "2/3", "1/3", 0.7452]]}}, "notes_on_the_results": {"notes": ["The formation energy is relative to double hcp La, ferromagnetic fcc Ni, fcc Pd (ferromagnetic in r²SCAN, unlike the real metal; the moments lower that metal by about 10 meV per Pd atom) and α-Ga.", "No lower state came from starting with parallel or opposed spins."]}, "run_times": {"relaxation_and_ground_state": ["The learned potential PET-OMat, first guess at the structure, which DFT may not use (8 atoms): 9 s on 4 vCPUs (AMD EPYC).", "r²SCAN single point, 7 runs (8 atoms): from 11 s (243 k-points, light settings) to 22 s (605 k-points) on 4 vCPUs (AMD EPYC), summing to 2.0 min.", "r²SCAN single point, 3 runs (16 atoms, 128 k-points, spin-polarised, light settings): 15 to 30 s each on 16 vCPUs (AMD EPYC), summing to 71 s.", "r²SCAN relaxation (8 atoms, 243 k-points, 4 steps): 30 s on 4 vCPUs (AMD EPYC).", "r²SCAN relaxation (8 atoms, 605 k-points, 4 steps): 10 s on 16 vCPUs (AMD EPYC).", "r²SCAN single point with band energies (8 atoms, 324 k-points, bands at 191 k-points): 14 s on 16 vCPUs (AMD EPYC).", "Together these used 36 vCPU-minutes."]}}